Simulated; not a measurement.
{"what": "The least recoil energy that knocks O off a surface, as in sputtering and in the ion step of plasma atomic layer etching", "surface": "bare Ru(10-10), then modified (added O: 2 in the cell, or 2.2 per nm²)", "kick": "It's given to the O atom, along the outward normal.", "series": "Other records change the material, its ending, the modifier, its coverage, the kicked atoms or the angle.", "method": "Born–Oppenheimer molecular dynamics in plane-wave PAW DFT, with r²SCAN in VASP, a cutoff of 400 eV and no dipole correction. It has a shifted 2×2 mesh, Gaussian smearing of 0.2 eV, whose free energy it follows, and the PAW files O and Ru.", "search": "The kicked atoms are given one common velocity, and the rest start still, at 0 K. Velocity Verlet moves them on VASP's forces, with no thermostat and a time step that keeps each move under about 0.1 Å. As bonds stretch, the electrons are solved again from spin-polarised starts, and a lower state is taken. A trial near the threshold then goes back to about where that state became the lower. The energy that it still gains is added to the outward motion of the kicked atoms and their ligands. A trial ends once the leading atom has turned back, or has come clear, with whatever it carries, by 2.5 Å more than the covalent radii's sum and at least 4 Å, or by 0.8 Å less once it's over the whole slab and pulled by under 0.2 eV/Å. One that does neither in 1.6 ps or 700 steps, or that nears the slab's next image, counts as not leaving. One that is clear counts as leaving if it has energy to spare. That is its kinetic energy along the normal, less the binding that remains and the numerical drift of the total energy, of which a hot molecule, or one with atoms that weren't kicked, is charged only its rise's share. The binding comes from the slab and the fragment calculated apart, each neutral and as it stands. Kicks are tried until one that takes it off and one that doesn't lie within 6%. That assumes that a stronger kick never does less, which can fail where the atom runs into others or can take them with it. Where that seemed likely, a weaker kick was tried too.", "limits": "This is one site and one direction, and counts only the first flight. What leaves is taken to be neutral, and the electrons stay in their lowest state that was found. Their total spin is free to change, which a real flight may be too quick for, and would then cost more. There are no vibrations, which would spread the threshold, and no spin–orbit coupling, which would lower it for a heavy open-shell atom. It isn't the ion energy at which sputtering begins, since an ion passes on only part of its energy, and that has to be turned outwards.", "check_against_measurements": "Three thresholds in r²SCAN were checked against electron-beam damage. A threshold's largest part is the energy to free an atom, which was checked by 24 elements' cohesive energies, without zero-point or spin–orbit terms. In r²SCAN those are a mean of 0.36 eV (6%) off, and the differences between elements 0.51 eV (25%), of which 94% have the right sign. The three thresholds meet the marks that were set beforehand, but those differences miss theirs, of 20%, so a comparison between elemental solids is rough. Its bonds to other elements weren't checked.", "slab": "Ru₆₄O₂, over 92 Å². The slab was cut from the bulk crystal, with 8 atomic layers. The lowest 2 are held at the bulk's places. The modified layer is the lowest, in r²SCAN+rVV10 in our DFT code, of those that learned potentials proposed after 8,117 trial structures. A plasma leaves a layer that is less ordered, and often thicker. Its lattice is r²SCAN+rVV10's, from our DFT code. Its free atoms were relaxed in r²SCAN in VASP, to a largest force of 0.04 eV/Å.", "threshold_in_r²SCAN": {"eV": 6.15, "between_eV": [5.986, 6.315], "found": "as the middle of those two kicks, to within 2.7%", "the_O_leaves_just_above_it_as": "O", "ratio_to_the_frozen_removal_energy": 1.09}, "the_kicked_atoms": {"about": "In r²SCAN, before the kick. Bonds are judged by distance, up to 1.25 times the covalent radii's sum, but none is counted between a compound's cations, and only one for an H on a non-metal. Bader's charges scatter by about 0.1 e between like atoms.", "kicked_mass_Da": 16.0, "depth_of_the_O_under_the_highest_atom_Å": 0.0, "bonds_to_the_rest_Å": {"O–Ru": [2.01, 2.02, 2.04]}, "Bader_charges_e": {"the_kicked_O": -0.83, "mean_of_the_atoms_that_hold_it": {"Ru": 0.23}}}, "trials_in_r²SCAN": [{"kick_eV": 5.986, "outcome": "the O turned back", "after_fs": 145, "steps_calculated": 75, "highest_rise_Å": 2.69, "drift_of_the_total_energy_%_of_the_kick": 0.2}, {"kick_eV": 6.315, "outcome": "O leaves", "after_fs": 80, "steps_calculated": 55, "highest_rise_Å": 3.08, "binding_that_remains_eV": 0.16, "spare_eV": 0.04, "gained_by_changes_of_spin_state_eV": 0.09, "drift_of_the_total_energy_%_of_the_kick": 0.5}, {"kick_eV": 8.209, "outcome": "O leaves", "after_fs": 44, "steps_calculated": 62, "highest_rise_Å": 2.99, "kinetic_energy_along_the_normal_eV": 2.44, "binding_that_remains_eV": 0.16, "spare_eV": 2.15, "gained_by_changes_of_spin_state_eV": 0.24, "drift_of_the_total_energy_%_of_the_kick": 0.3}], "least_energy_of_a_particle_that_could_give_the_kick": {"about": "By the kinematics of one elastic head-on collision, from the r²SCAN threshold. They hold only for one direct hit from behind the atom, as by an electron that has crossed a thin foil, and aren't thresholds for a plasma's ions.", "an_ion_eV": {"He": 9.61, "Ne": 6.23, "Ar": 7.53, "Kr": 11.4, "Xe": 15.9}, "an_electron_keV": 43.0}, "tests_of_the_method": {"The frozen removal energy in r²SCAN on a shifted 3×4 mesh": {"eV": 5.63, "difference_eV": -0.02, "difference_%": -0.4}, "The frozen removal energy in r²SCAN with harder or semicore PAW files at 600 eV": {"eV": 5.65, "difference_eV": 0.0, "difference_%": -0.1}}, "structure": {"about": "In Å, with atoms counted from 0.", "cell": [[10.788, 0.0, 0.0], [0.0, 8.504, 0.0], [0.0, 0.0, 22.7]], "symbols": ["Ru", "Ru", "Ru", "Ru", "Ru", "Ru", "Ru", "Ru", "Ru", "Ru", "Ru", "Ru", "Ru", "Ru", "Ru", "Ru", "Ru", "Ru", "Ru", "Ru", "Ru", "Ru", "Ru", "Ru", "Ru", "Ru", "Ru", "Ru", "Ru", "Ru", "Ru", "Ru", "Ru", "Ru", "Ru", "Ru", "Ru", "Ru", "Ru", "Ru", "Ru", "Ru", "Ru", "Ru", "Ru", "Ru", "Ru", "Ru", "Ru", "Ru", "Ru", "Ru", "Ru", "Ru", "Ru", "Ru", "Ru", "Ru", "Ru", "Ru", "Ru", "Ru", "Ru", "Ru", "O", "O"], "positions": [[2.697, 1.063, 2.0], [2.697, 5.315, 2.0], [5.394, 1.063, 2.0], [5.394, 5.315, 2.0], [8.091, 1.063, 2.0], [8.091, 5.315, 2.0], [0.0, 1.063, 2.0], [0.0, 5.315, 2.0], [4.045, 3.189, 2.779], [4.045, 7.441, 2.779], [6.742, 3.189, 2.779], [6.742, 7.441, 2.779], [9.44, 3.189, 2.779], [9.44, 7.441, 2.779], [1.348, 3.189, 2.779], [1.348, 7.441, 2.779], [4.039, 1.064, 4.274], [4.049, 5.317, 4.28], [6.75, 1.063, 4.275], [6.74, 5.313, 4.279], [9.446, 1.062, 4.276], [9.44, 5.315, 4.281], [1.344, 1.065, 4.275], [1.349, 5.316, 4.281], [5.393, 3.182, 5.061], [5.396, 7.447, 5.062], [8.094, 3.192, 5.054], [8.09, 7.446, 5.053], [0.0, 3.188, 5.052], [0.002, 7.443, 5.052], [2.698, 3.189, 5.053], [2.695, 7.444, 5.052], [5.395, 1.063, 6.696], [5.396, 5.316, 6.663], [8.086, 1.052, 6.676], [8.092, 5.31, 6.663], [0.002, 1.064, 6.665], [0.001, 5.317, 6.668], [2.703, 1.072, 6.675], [2.695, 5.313, 6.662], [6.742, 3.166, 7.453], [6.746, 7.42, 7.399], [9.435, 3.197, 7.426], [9.436, 7.437, 7.428], [1.35, 3.193, 7.427], [1.354, 7.433, 7.427], [4.042, 3.209, 7.397], [4.046, 7.463, 7.45], [6.763, 1.041, 8.979], [6.761, 5.288, 8.963], [9.466, 1.087, 8.969], [9.445, 5.331, 8.988], [1.324, 1.04, 8.968], [1.34, 5.299, 8.986], [4.021, 1.084, 8.979], [4.027, 5.339, 8.958], [8.123, 3.21, 9.664], [8.108, 7.444, 9.718], [0.014, 3.182, 9.657], [-0.019, 7.452, 9.656], [2.683, 3.191, 9.715], [2.67, 7.417, 9.662], [5.354, 3.251, 9.686], [5.425, 7.378, 9.689], [4.064, 2.116, 10.731], [6.72, 0.009, 10.729]], "held_atoms": [0, 1, 2, 3, 4, 5, 6, 7, 8, 9, 10, 11, 12, 13, 14, 15], "kicked_atoms": [64], "direction_of_the_kick": [0, 0, 1], "moves_of_over_0.2_Å_by_the_end_of_the_trial_at_6.315_eV": {"O 64": [-0.07, 1.21, 3.08]}}, "run_times": ["r²SCAN relaxation in VASP (66 atoms): 999 s on 32 vCPUs (AMD EPYC).", "single point in VASP (r²SCAN), 8 runs (65 to 66 atoms): 660 to 2,498 s each on 32 vCPUs (AMD EPYC, Intel Xeon).", "single points of a free atom or molecule in VASP, in several spin states (r²SCAN), 2 runs (1 atoms): 37 to 46 s each on 16 vCPUs (AMD EPYC).", "a leg of a r²SCAN trajectory in VASP, 16 runs (66 atoms): 2,221 to 11,572 s each on 32 vCPUs (AMD EPYC, Intel Xeon).", "single points in VASP (r²SCAN, r²SCAN+rVV10, PBEsol, RPBE), 2 runs (65 to 66 atoms): 480 to 1,500 s each on 32 vCPUs (AMD EPYC).", "single points of a free atom or molecule in VASP, in several spin states (r²SCAN, r²SCAN+rVV10, PBEsol, RPBE) (1 atoms): 45 s on 16 vCPUs (AMD EPYC).", "r²SCAN single point in VASP, with Bader's charges by critic2 (66 atoms): 323 s on 32 vCPUs (AMD EPYC)."]}